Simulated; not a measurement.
{"formula": "LaPd12", "space_group": "I4/mmm", "property": "electric field gradients and quadrupole couplings", "method": {"name": "r²SCAN", "program": "our DFT code", "known_error": "In our tests on 74 crystals, 83 quadrupole couplings of various elements lay typically 10% from the measured ones, and within 25% four times in five, though small ones can be far off."}, "notes": ["The gradients are for atoms at rest. Vzz is the tensor's principal value of largest size. A coupling is the size of eQVzz/h, for the isotope's tabulated quadrupole moment Q (Stone, IAEA, INDC(NDS)-0833, 2021). A site's number counts its element's sites in the structure's order."], "caution": "Some of these results are doubtful; see the notes after them.", "structure": {"cell": {"a": 9.068, "c": 5.243}, "sites": [["La", "2a", 0, 0, 0], ["Pd", "8f", 0.25, 0.25, 0.25], ["Pd", "8i", 0.3519, 0, 0], ["Pd", "8j", 0.2797, 0.5, 0]], "relaxed_in": "r²SCAN", "starting_structure": "a calculated one from the Alexandria database"}, "values": {"sites": {"La": {"Vzz_1e21_V_per_m2": 0.54, "asymmetry": 0.0, "Vzz_axis": "along c", "isotope": "139La", "quadrupole_coupling_size_MHz": 2.68, "highest_NQR_line_MHz": 0.575}, "Pd1": {"Vzz_1e21_V_per_m2": -2.98, "asymmetry": 0.81, "isotope": "105Pd", "quadrupole_coupling_size_MHz": 47.5, "highest_NQR_line_MHz": 13.0}, "Pd2": {"Vzz_1e21_V_per_m2": -1.5, "asymmetry": 0.52, "isotope": "105Pd", "quadrupole_coupling_size_MHz": 23.9, "highest_NQR_line_MHz": 6.84}, "Pd3": {"Vzz_1e21_V_per_m2": 1.27, "asymmetry": 0.77, "isotope": "105Pd", "quadrupole_coupling_size_MHz": 20.2, "highest_NQR_line_MHz": 5.55}}}, "ground_state": {"method": "r²SCAN", "program": "our DFT code", "energy_above_hull_meV_per_atom": 27, "magnetic_order": "none"}, "notes_on_the_results": {"notes": ["At La, a coarser mesh of k-points changes the gradient by 13%.", "The gradient at Pd1, Pd2 and Pd3 is what is left of large parts that cancel. In our repeats of gradients over 0.3 × 10²¹ V/m² that passed our other checks, our DFT code's and VASP's sizes differed by over a quarter at 3 of 36 sites of Pd and 12 of 55 of Pt.", "At Pd1, Pd2 and Pd3, a coarser mesh of k-points may change the gradient by up to a quarter, or by 0.04 × 10²¹ V/m² where it is small.", "Where the asymmetry is near 1, Vzz's sign and axis say little."]}, "run_times": {"this_property": ["Our DFT code, r²SCAN single point with electric field gradients (13 atoms, 864 k-points): 19 s on 16 vCPUs (Intel Xeon).", "Our DFT code, r²SCAN single point with electric field gradients (13 atoms, 384 k-points): 39 s on 4 vCPUs (Intel Xeon).", "Together these used 7.7 vCPU-minutes."]}}